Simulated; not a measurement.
{"formula": "Nb2WSeS5", "space_group": "Cm", "property": "orbital make-up of the electronic states", "method": {"name": "r²SCAN+rVV10, with Löwdin's projections of the states", "program": "our DFT code", "known_error": "In our tests on 61 crystals, our DFT code and VASP agreed within 0.05 eV on a centre and 1 point on a share nine times in ten, but another choice of orbitals often changes a share by 10 to 60% of itself, and typically moves a centre by 0.1 eV, or by 0.3 for an early metal's d and 0.7 for a metal's p."}, "notes": ["Our DFT code projects the states on free atoms' orbitals, made orthogonal by Löwdin's method, and our own script averages over energy, so counts and shares are approximate.", "A shell's centre is the mean energy of the middle 80% of its filled states, over all its element's atoms, and its marks are the means around their 10% and 90% points. Its count includes its share of the bonds, so a formally empty shell has one too.", "Energies are from the Fermi level, and states are counted down to −17 eV. A shell may have gaps between its marks, so its centre is a mean and needn't be a level. Weight in a distant band can pull a mark far out, and the centre too.", "Densities of states are of both spins, and are converged to about 5%, except beside narrow peaks and in dips. Those at the Fermi level are averaged over about 0.1 eV, so beside a steep edge they take in its tail.", "The rest of the states lies in shells that aren't named, such as most elements' outer s, or in no orbital, as between the atoms. Most metals' empty p shells aren't projected on, so their neighbours' counts and shares take in part of that weight.", "These states are calculated without spin–orbit coupling, which would split Se 4p and W 5d."], "values": {"filled_shells": {"Nb 4d": {"electrons_per_atom": 4.1, "centre_eV": null, "lower_mark_eV": null, "upper_mark_eV": -0.2}, "W 5d": {"electrons_per_atom": 4.8, "centre_eV": null, "lower_mark_eV": null, "upper_mark_eV": -0.3}, "Se 4p": {"electrons_per_atom": 4.2, "centre_eV": -2.72, "lower_mark_eV": -5.2, "upper_mark_eV": -1.0}, "S 3p": {"electrons_per_atom": 4.4, "centre_eV": -3.17, "lower_mark_eV": -5.3, "upper_mark_eV": -1.1}}, "states_at_the_fermi_level_per_eV_per_atom": 0.57, "mean_states_per_eV_per_atom_in_ranges_from_the_fermi_level": {"−1.5 to 0 eV": 0.62, "−0.3 to 0 eV": 0.85, "0 to 0.3 eV": 0.42, "0 to 1.5 eV": 0.15}, "shares_at_the_fermi_level_percent": {"Nb 4d": 50, "W 5d": 23, "S 3p": 19, "Se 4p": 4, "the rest": 4}, "states_at_the_fermi_level_per_eV_per_atom_of_its_element": {"Nb 4d": 1.27, "W 5d": 1.17, "Se 4p": 0.22, "S 3p": 0.19}}, "structure": {"cell": {"a": 5.739, "b": 9.914, "c": 6.439, "beta": 106.83}, "sites": [["Nb", "4b", 0, 0.1681, 0], ["W", "2a", 0.4927, 0, 0.9992], ["Se", "2a", 0.7335, 0, 0.723], ["S", "2a", 0.9011, 0, 0.2434], ["S", "4b", 0.2527, 0.1631, 0.7492], ["S", "4b", 0.4163, 0.163, 0.2508]], "relaxed_in": "r²SCAN+rVV10", "starting_structure": "a calculated one, made by putting other elements into a structure from the Materials Project or the Crystallography Open Database and relaxing it with the learned potential PET-OMat"}, "ground_state": {"method": "r²SCAN+rVV10", "program": "our DFT code", "energy_above_hull_meV_per_atom": 31, "magnetic_order": "none"}, "notes_on_the_results": {"notes": ["Part of Nb 4d lies far down, among the s bands, which pull its lower mark down to −9.0 eV, and can pull its centre too, which comes out at −2.88 eV, so neither is given as a value.", "Part of W 5d lies far down, among the s bands, which pull its lower mark down to −8.4 eV, and can pull its centre too, which comes out at −3.13 eV, so neither is given as a value.", "Within 1.5 eV of the Fermi level the density of states, per eV and atom and averaged over about 0.1 eV, is highest (1.09) at the lower end of that range. Within 1.5 eV of the Fermi level it is lowest (0.000) at the upper end of that range."]}, "run_times": {"this_property": ["Our DFT code, r²SCAN+rVV10 single point with density of states (9 atoms, 384 k-points, 2,156-point k-mesh for the density of states): 63 s on 16 vCPUs (AMD EPYC)."]}}